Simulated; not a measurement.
{"formula": "Mn2AsP", "space_group": "P-6m2", "property": "plasma frequency and Fermi velocity", "method": {"name": "r²SCAN", "program": "The DFT code and BoltzTraP2 26.3.1", "known_error": "In our tests on 28 metals, its plasma frequencies missed the measured ones by 13% in the median and were mostly too high, most of all in the magnets Fe and FeSn, at 1.7 and 2.6 times the measured."}, "notes": ["BoltzTraP2 interpolated the bands from 273 irreducible k-points. The sums over the Fermi surface are at 300 K, without spin–orbit coupling. The plasma frequency is Drude's, unscreened. All electrons are taken to have one mean free path λ, which isn't calculated. Correlations that make electrons heavier are left out.", "These are the figures of the magnetic order that is given, and can change much with that order.", "The remaining notes are on the crystal's structure and ground state.", "r²SCAN can give a metal moments that are too large, or that the real one lacks, and can choose the wrong order.", "r²SCAN's large moments on Mn made several metals' volumes over 5% too large in our tests."], "caution": "The crystal's structure or ground state is in some doubt; see the notes after the results.", "values": {"plasma_frequency_eV": 3.14, "rms_fermi_velocity_1e5_m_per_s": 3.66, "resistivity_times_mean_free_path_1e-16_ohm_m2": 20.3, "lowest_plasma_frequency_eV": 3.1, "highest_plasma_frequency_eV": 3.16, "resistivity_times_mean_free_path_along_best_axis_1e-16_ohm_m2": 17.3, "resistivity_times_mean_free_path_along_worst_axis_1e-16_ohm_m2": 22.3}, "structure": {"cell": {"a": 3.563, "c": 5.678}, "sites": [["Mn", "2g", 0, 0, 0.2636], ["As", "1c", "1/3", "2/3", 0], ["P", "1f", "2/3", "1/3", 0.5]], "relaxed_in": "r²SCAN", "starting_structure": "a calculated one from the Open Quantum Materials Database"}, "ground_state": {"method": "r²SCAN", "program": "dft", "energy_above_hull_meV_per_atom": 18, "magnetic_order": "antiferromagnetic"}, "notes_on_the_results": {"notes": ["The plasma frequency is 3.16 eV in the ab plane and 3.10 along c, with a root mean square of 3.14. On their own k-mesh, these sums have 0.44 states per eV and atom at the Fermi level.", "The resistivity times λ is 22.3 × 10⁻¹⁶ Ω m² in the ab plane and 17.3 along c, with a harmonic mean of 20.3.", "The remaining notes are on the crystal's structure and ground state.", "The crystal's relaxation began in space group Pmn2_1 with 8 atoms in the primitive cell, and ended within 0.03 Å of the higher symmetry of space group P-6m2.", "Against the structure on which the magnetic orders were first compared, the lowest one's relaxation strains the crystal by up to 2.2%."]}, "run_times": {"this_property": ["r²SCAN single point with band energies, 3 runs (8 atoms, 720 k-points, spin-polarised): from 19 s (bands at 124 k-points) to 28 s (bands at 320 k-points) on 16 vCPUs (AMD EPYC), summing to 71 s.", "BoltzTraP2, band interpolation and Boltzmann transport, 2 runs (8 atoms, 10 bands): 8 s (124 irreducible k-points) and 8 s (273 irreducible k-points) on 4 vCPUs (Intel Xeon).", "Together these used 20 vCPU-minutes."]}}